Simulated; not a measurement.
{"formula": "AgAsS3", "space_group": "Pnma", "property": "orbital make-up of the electronic states", "method": {"name": "r²SCAN+rVV10, with Löwdin's projections of the states", "program": "our DFT code", "known_error": "In our tests on 61 crystals, our DFT code and VASP agreed within 0.05 eV on a centre and 1 point on a share nine times in ten, but another choice of orbitals often changes a share by 10 to 60% of itself, and typically moves a centre by 0.1 eV, or by 0.3 for an early metal's d and 0.7 for a metal's p."}, "notes": ["Our DFT code projects the states on free atoms' orbitals, made orthogonal by Löwdin's method, and our own script averages over energy, so counts and shares are approximate.", "A shell's centre is the mean energy of the middle 80% of its filled states, over all its element's atoms, and its marks are the means around their 10% and 90% points. Its count includes its share of the bonds, so a formally empty shell has one too.", "Energies are from the valence-band top, and states are counted down to −12 eV, or −17 for As 4s, As 4p and S 3p. A shell may have gaps between its marks, so its centre is a mean and needn't be a level. Weight in a distant band can pull a mark far out, and the centre too.", "The shares of the highest filled and the lowest empty state are means over any states that are degenerate with them. Those within 0.3 eV can differ, since a flatter band nearby can outweigh that state.", "The rest of the states lies in shells that aren't named, such as most elements' outer s, or in no orbital, as between the atoms. Most metals' empty p shells aren't projected on, so their neighbours' counts and shares take in part of that weight.", "The remaining notes are on the crystal's structure and ground state.", "r²SCAN+rVV10 puts Cu's and Ag's filled d levels too high, so such a compound's gap is typically 0.6 to 1.1 eV too narrow, and can close."], "caution": "The crystal's structure or ground state is in some doubt; see the notes after the results.", "structure": {"cell": {"a": 11.122, "b": 6.992, "c": 6.248}, "sites": [["Ag", "4a", 0, 0, 0], ["As", "4c", 0.1878, 0.25, 0.4345], ["S", "4c", 0.1427, 0.25, 0.0878], ["S", "8d", 0.0874, 0.5112, 0.5598]], "relaxed_in": "r²SCAN+rVV10", "starting_structure": "a calculated one from the Alexandria database"}, "values": {"filled_shells": {"Ag 4d": {"electrons_per_atom": 9.8, "centre_eV": -3.49, "lower_mark_eV": -4.7, "upper_mark_eV": -2.1}, "As 4s": {"electrons_per_atom": 1.7, "centre_eV": -11.13, "lower_mark_eV": -15.9, "upper_mark_eV": -3.4}, "As 4p": {"electrons_per_atom": 2.8, "centre_eV": null, "lower_mark_eV": null, "upper_mark_eV": -2.0}, "S 3p": {"electrons_per_atom": 4.4, "centre_eV": -3.69, "lower_mark_eV": -7.8, "upper_mark_eV": -0.8}}, "shares_within_0.3_eV_of_the_valence_band_top_percent": {"S 3p": 86, "Ag 4d": 8, "As 4p": 2, "the rest": 4}, "shares_within_0.3_eV_of_the_conduction_band_bottom_percent": {"S 3p": 43, "As 4p": 28, "As 4s": 3, "Ag 4d": 1, "the rest": 25}, "shares_of_the_highest_filled_state_percent": {"S 3p": 87, "Ag 4d": 9, "the rest": 4}, "shares_of_the_lowest_empty_state_percent": {"S 3p": 39, "As 4p": 33, "the rest": 27}}, "ground_state": {"method": "r²SCAN+rVV10", "program": "our DFT code", "energy_above_hull_meV_per_atom": 133, "magnetic_order": "none"}, "notes_on_the_results": {"notes": ["Part of As 4p lies far down, among the s bands, which pull its lower mark down to −12.6 eV, and can pull its centre too, which comes out at −4.94 eV, so neither is given as a value.", "The remaining notes are on the crystal's structure and ground state.", "Another structure of this formula, one built by analogy in space group C2/m, lies 30 meV per atom below the crystal."]}, "run_times": {"this_property": ["Our DFT code, r²SCAN+rVV10 single point with density of states (20 atoms, 48 k-points, 360-point k-mesh for the density of states): 62 s on 16 vCPUs (AMD EPYC)."]}}